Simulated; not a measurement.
{"title": "B(CH₃)₃(g) → B(CH₃)₂* + CH₃*, at the two atoms of one dimer (bare Ge and bare Ge) on otherwise H-covered Ge(001)-2×1", "sort": "dissociative adsorption", "process": "epitaxy on Ge from the vapour, or its doping, pretreatment or contamination", "equation": "B(CH₃)₃(g) → B(CH₃)₂* + CH₃*", "surface": "H-covered Ge(001)-2×1: rows of dimers, eight to a cell. Each dangling bond bears H, except at the reacting site. The site is the two atoms of one dimer (Ge and Ge), which are bare. What it costs to uncover a site isn't counted. In the equation, * marks a group on the surface.", "molecules": ["trimethylborane"], "series": [{"series": "dissociative adsorption, as the reaction changes (crystal: Ge; face: (001)-2×1; cover of the other sites: H; at the two atoms of one dimer (bare Ge and bare Ge))", "what_changes": "the reaction", "here": "B(CH₃)₃(g) → B(CH₃)₂* + CH₃*"}, {"series": "dissociative adsorption, as the crystal changes (reaction: B(CH₃)₃(g) → B(CH₃)₂* + CH₃*; face: (001)-2×1; cover of the other sites: H; site: the two atoms of one dimer)", "what_changes": "the crystal", "here": "Ge, at the two atoms of one dimer (bare Ge and bare Ge)"}, {"series": "dissociative adsorption, as the face changes (reaction: B(CH₃)₃(g) → B(CH₃)₂* + CH₃*; crystal: Ge; cover of the other sites: H)", "what_changes": "the face", "here": "(001)-2×1, at the two atoms of one dimer (bare Ge and bare Ge)"}], "method": {"slab": "The slab has 7 atomic layers, and was built at the bulk's r²SCAN+rVV10 lattice constants. Its lowest two layers are held, as is the underside's ending of H. The top's reconstruction and cover were chosen, and weren't tested against others. For this record DFT relaxed all but the 64 held atoms of the slab's 158 (Ge₁₁₂H₄₆), in a periodic cell of 16.00 by 16.00 Å at 90° (2.56 nm²) that is 27.5 Å high.", "dft": "Plane-wave PAW DFT in our DFT code, with a cutoff of 510 eV (around which the plane waves fade out), the single k-point (0.25, 0.25), Gaussian smearing of 0.02 eV and a dipole correction. Each gas is one molecule in a box, at the same cutoff. Structures were converged on r²SCAN+rVV10's own forces, to 0.03 eV/Å unless a doubt says otherwise, by our optimiser, in which a learned potential only chooses the next point. Each energy is then a single point with a search for lower electronic states, magnetic ones included. The values in HSE06-D3(BJ), rev-vdW-DF2 and RPBE are such single points on r²SCAN+rVV10's structures, and not those methods' own minima or saddles. RPBE has no dispersion term, so can put a state that dispersion binds, as it does a large adsorbed molecule, far too high.", "search": "Paths were searched with the potential PET-MAD (PET-MAD-S 1.6, learned from r²SCAN without spin), with D3(BJ) added. From 2 choices of reacting atoms it relaxed 101 poses with the bonds half made, tried to climb from 7 of them to saddles, and drove the bonds from 10 other starts, and found 15 paths, repeats included. One of the lowest paths was then tried in DFT. Each saddle has a negative curvature in DFT, and was followed down on both sides. A lower path, or another reaction altogether, may exist. Any barrier between the gas and the path's start wasn't searched for in DFT.", "clusters": "A value “on a cluster” is the slab's in HSE06-D3(BJ), plus the named method's less HSE06-D3(BJ)'s on C3H21BGe9, which is cut from each structure around the reacting atoms, with H on its 12 cut bonds. A gas is its own cluster. Those runs are our DFT code's, all-electron and scalar-relativistic, with the functionals in x2c-TZVPPall with added diffuse functions, and with no counterpoise correction. Whatever the cluster leaves out, such as most of a molecule's binding by dispersion, stays the hybrid's. As a test of the cut, the change from r²SCAN+rVV10 to HSE06-D3(BJ) in the barrier differs by 0.05 eV between cluster and slab, or 15% of that value.", "zero_point_terms": "They are harmonic, from the vibrations of 19 atoms at and around the reacting bonds, with all the others held. Each is for r²SCAN+rVV10's own states, and needn't suit a method whose value is between others.", "warnings": "The optimiser's points go through the program's interface for dynamics, which can warn of a trajectory's energy whenever the search jumps to an unrelated structure. A real change of electronic state at a given structure shows against its single point, and is then listed as a doubt."}, "known_errors": ["This sort of step missed our check against measurements. Against 3 measured activation energies of hydrides' and HCl's sticking on Si(001) and Ge(001), with zero-point terms added and the lowest of our mechanisms for each, r²SCAN+rVV10 was off by 0.33 eV on average (98% of their mean size), and too low in each. On the same structures the error was 0.26 eV (77%) in HSE06-D3(BJ), 0.21 eV (62%) in rev-vdW-DF2, 0.19 eV (57%) in RPBE. An apparent activation energy of sticking is only a rough measure of the saddle's energy from the gas.", "In 94 random steps of this kind, a second search with two to four times the tries found a path more than 0.1 eV lower, or one with no barrier, in 6, where barriers averaged 1.0 eV. Six slower ones hadn't ended, and neither search can find a mechanism that wasn't among its routes.", "On our structures, mostly of non-metals, VASP's single points repeated 133 of r²SCAN+rVV10's barriers to 0.008 eV on average (1% of their mean size), and 159 reaction energies to 0.012 eV (1%). A finer k-mesh moved such values by under 0.01 eV on average (under 1%), and by 0.17 eV at most.", "Energies are electronic ones, extrapolated to no smearing, with no zero-point, thermal or entropy terms and no spin–orbit coupling. They hold for this slab and coverage, and the slab's size wasn't varied for this case."], "reacting_bonds": {"site_and_mechanism": "B(CH₃)₂ goes to a surface Ge atom and CH₃ to the other", "bonds_to_form": ["B159–Ge11", "C160–Ge12"], "bonds_to_break": ["B159–C160"]}, "outcome": "One saddle was found on the path.", "values": [{"quantity": "barrier", "definition": "The energy of the saddle less that of the adsorbed complex. The path itself starts 0.05 eV above the latter, and no barrier between those two was calculated.", "eV": {"r²SCAN+rVV10": 0.35, "HSE06-D3(BJ)": 0.43, "rev-vdW-DF2": 0.51, "RPBE": 0.62, "ωB97M-V on a cluster": 0.51}, "agreement": "The slab's 3 methods with dispersion span 0.16 eV, or 46% of r²SCAN+rVV10's value.", "zero_point_term_to_add_eV": {"r²SCAN+rVV10": 0.03}}, {"quantity": "saddle's energy from the gas", "definition": "The energy of the saddle less that of the reactants apart. It's negative where the saddle lies below the gas's level.", "eV": {"r²SCAN+rVV10": -0.06, "HSE06-D3(BJ)": -0.08, "rev-vdW-DF2": 0.14, "RPBE": 0.97, "ωB97M-V on a cluster": 0.01}, "agreement": "The slab's 3 methods with dispersion disagree on the sign, and span 0.22 eV. RPBE, without dispersion, has the opposite sign to r²SCAN+rVV10.", "zero_point_term_to_add_eV": {"r²SCAN+rVV10": 0.05}}, {"quantity": "reverse barrier", "definition": "The energy of the saddle less that of the path's end.", "eV": {"r²SCAN+rVV10": 1.34, "HSE06-D3(BJ)": 1.39, "rev-vdW-DF2": 1.16, "RPBE": 1.4, "ωB97M-V on a cluster": 1.48}, "agreement": "The slab's 3 methods with dispersion span 0.23 eV, or 17% of r²SCAN+rVV10's value.", "zero_point_term_to_add_eV": {"r²SCAN+rVV10": 0.01}}, {"quantity": "largest rise", "definition": "Each method's own largest rise from one state to a later one, between the reactants and the products, among the states that it calculated. In r²SCAN+rVV10 it's from the adsorbed complex to the saddle.", "eV": {"r²SCAN+rVV10": 0.35, "HSE06-D3(BJ)": 0.43, "rev-vdW-DF2": 0.51, "RPBE": 0.97, "ωB97M-V on a cluster": 0.51}, "agreement": "The slab's 3 methods with dispersion span 0.16 eV, or 46% of r²SCAN+rVV10's value.", "zero_point_term_to_add_eV": {"r²SCAN+rVV10": 0.03}}, {"quantity": "adsorption energy", "definition": "The energy of the adsorbed complex less that of the reactants apart. It's negative where the gas binds, before it reacts. Only places near the reacting sites were searched.", "eV": {"r²SCAN+rVV10": -0.41, "HSE06-D3(BJ)": -0.5, "rev-vdW-DF2": -0.37, "RPBE": 0.35, "ωB97M-V on a cluster": -0.5}, "agreement": "The slab's 3 methods with dispersion agree on the sign, and span 0.13 eV, or 32% of r²SCAN+rVV10's value. RPBE, without dispersion, has the opposite sign to r²SCAN+rVV10.", "zero_point_term_to_add_eV": {"r²SCAN+rVV10": 0.02}}, {"quantity": "reaction energy", "definition": "The energy of the path's end less that of the reactants apart. It's negative where the step releases energy. The product is the minimum in which this path ends, and may not be the lowest.", "eV": {"r²SCAN+rVV10": -1.39, "HSE06-D3(BJ)": -1.46, "rev-vdW-DF2": -1.02, "RPBE": -0.43, "ωB97M-V on a cluster": -1.47}, "agreement": "The slab's 3 methods with dispersion agree on the sign, and span 0.44 eV, or 32% of r²SCAN+rVV10's value. RPBE, without dispersion, has the same sign as r²SCAN+rVV10.", "zero_point_term_to_add_eV": {"r²SCAN+rVV10": 0.03}}], "rate_constants": {"about": "log₁₀ of rates in s⁻¹ over one saddle at one site, by harmonic transition-state theory. Each takes its method's energies, and r²SCAN+rVV10's quantum vibrations of the atoms that the zero-point terms cover, with those under 50 cm⁻¹ raised to that. The spread is that of the methods with dispersion. It isn't the whole error, since tunnelling, other paths, anharmonic motion and the other atoms' entropy are left out. None is given where a barrier is too low for the theory, or from a molecule that the method binds by under 3kT. They haven't been checked against measurements, and aren't rates of growth or etching.", "tables": [{"of": "From the gas over the saddle. It's for a free site and an ideal gas at 1 Torr, and holds while adsorbed molecules mostly desorb again. None is given where they would mostly fill the site.", "rates": [{"celsius": 300, "log10_per_second": {"r²SCAN+rVV10": -0.3, "HSE06-D3(BJ)": -0.1, "rev-vdW-DF2": -2.0, "RPBE": -9.3, "ωB97M-V on a cluster": -0.8}, "spread_in_decades": 1.9}, {"celsius": 400, "log10_per_second": {"r²SCAN+rVV10": -0.2, "HSE06-D3(BJ)": -0.1, "rev-vdW-DF2": -1.7, "RPBE": -7.9, "ωB97M-V on a cluster": -0.7}, "spread_in_decades": 1.6}, {"celsius": 500, "log10_per_second": {"r²SCAN+rVV10": -0.2, "HSE06-D3(BJ)": 0.0, "rev-vdW-DF2": -1.4, "RPBE": -6.9, "ωB97M-V on a cluster": -0.6}, "spread_in_decades": 1.4}]}, {"of": "From the adsorbed complex over the saddle. The molecule can desorb instead, so this doesn't rank gases by how readily they react.", "rates": [{"celsius": 300, "log10_per_second": {"r²SCAN+rVV10": 7.2, "HSE06-D3(BJ)": 6.5, "rev-vdW-DF2": 5.8, "RPBE": null, "ωB97M-V on a cluster": 5.8}, "spread_in_decades": 1.4}, {"celsius": 400, "log10_per_second": {"r²SCAN+rVV10": 7.7, "HSE06-D3(BJ)": 7.1, "rev-vdW-DF2": 6.4, "RPBE": null, "ωB97M-V on a cluster": 6.5}, "spread_in_decades": 1.3}, {"celsius": 500, "log10_per_second": {"r²SCAN+rVV10": 8.0, "HSE06-D3(BJ)": 7.5, "rev-vdW-DF2": 6.9, "RPBE": null, "ωB97M-V on a cluster": 7.0}, "spread_in_decades": 1.1}]}, {"of": "Backwards from the path's end over the saddle.", "rates": [{"celsius": 300, "log10_per_second": {"r²SCAN+rVV10": -0.2, "HSE06-D3(BJ)": -0.7, "rev-vdW-DF2": 1.3, "RPBE": -0.8, "ωB97M-V on a cluster": -1.5}, "spread_in_decades": 2.8}, {"celsius": 400, "log10_per_second": {"r²SCAN+rVV10": 1.6, "HSE06-D3(BJ)": 1.2, "rev-vdW-DF2": 2.8, "RPBE": 1.1, "ωB97M-V on a cluster": 0.5}, "spread_in_decades": 2.3}, {"celsius": 500, "log10_per_second": {"r²SCAN+rVV10": 2.9, "HSE06-D3(BJ)": 2.5, "rev-vdW-DF2": 4.0, "RPBE": 2.4, "ωB97M-V on a cluster": 1.9}, "spread_in_decades": 2.1}]}]}, "states": {"about": "All of these are r²SCAN+rVV10's, unless a key names another method. An atom's number is its place in the cell, and a bonded neighbour is any atom within about 1.3 times the sum of the covalent radii, which at a saddle can be a mere contact. Energies count from the surface before the step, with any arriving gas far away. An imaginary wavenumber is from DFT's curvature along a direction that the optimiser's model gave, so its size is a lower limit. Bader's charges are left out where their basins were doubtful, and on a slab with covalent bonds between like atoms, where their signs can mislead. Löwdin's are on another scale, and are too positive by the electrons that their orbitals miss, as their mean shows. A slab's gap and edges are those of the whole thin slab at its k-points, surface states and underside included, so they aren't the material's own. Those points omit Γ, so they can overstate even the slab's gap, and serve only to compare states. Where a molecule has no bound empty level, its LUMO is a state of its box. The dipole is the whole cell's, and is positive where its positive end is on top.", "in_order": [{"state": "the surface before the step", "is": "a minimum", "bonded_neighbours_Å": {"Ge11": "Ge23 2.43, Ge27 2.44, Ge12 2.50", "Ge12": "Ge11 2.50, Ge28 2.52, Ge24 2.52"}, "loewdin_charges_e": {"Ge11": 0.21, "Ge12": -0.1, "mean of all atoms": 0.03}, "gap_eV": {"r²SCAN+rVV10": 1.12, "HSE06-D3(BJ)": 1.5}, "band_edges_from_the_vacuum_eV": {"r²SCAN+rVV10": {"highest_filled": -5.08, "lowest_empty": -3.97}, "HSE06-D3(BJ)": {"highest_filled": -5.24, "lowest_empty": -3.74}}, "dipole_e_Å": 0.15}, {"state": "the arriving gas", "is": "a molecule of BC₃H₉", "lengths_Å": {"B159–C160": 1.57}, "bonded_neighbours_Å": {"B159": "C168 1.57, C164 1.57, C160 1.57", "C160": "H162 1.09, H163 1.09, H161 1.10, B159 1.57"}, "loewdin_charges_e": {"B159": 0.45, "C160": -0.63, "mean of all atoms": 0.03}, "homo_lumo_gap_eV": {"r²SCAN+rVV10": 6.68, "HSE06-D3(BJ)": 7.56}}, {"state": "the adsorbed complex", "is": "a minimum off the path, the lowest that was found with the gas whole, which may lie at another site", "energy_eV": -0.41, "lengths_Å": {"B159–C160": 1.57, "B159–Ge11": 3.49, "C164–Ge11": 3.42}, "bonded_neighbours_Å": {"Ge11": "Ge23 2.44, Ge27 2.44, Ge12 2.51", "B159": "C160 1.57, C168 1.57, C164 1.57", "C160": "H162 1.09, H163 1.10, H161 1.10, B159 1.57", "C164": "H167 1.09, H166 1.09, H165 1.10, B159 1.57"}, "loewdin_charges_e": {"Ge11": 0.22, "B159": 0.41, "C160": -0.62, "C164": -0.62, "mean of all atoms": 0.03}, "gap_eV": {"r²SCAN+rVV10": 1.14, "HSE06-D3(BJ)": 1.53}, "dipole_e_Å": 0.26}, {"state": "the path's start", "is": "a minimum", "energy_eV": -0.36, "lengths_Å": {"B159–Ge11": 3.55, "C160–Ge12": 3.13, "B159–C160": 1.58}}, {"state": "the saddle", "is": "a saddle", "energy_eV": -0.06, "lengths_Å": {"B159–Ge11": 2.36, "C160–Ge12": 2.19, "B159–C160": 1.91}, "angles_deg": {"C160–B159–Ge11": 124, "B159–C160–Ge12": 71}, "imaginary_wavenumber_per_cm": 243, "bonded_neighbours_Å": {"Ge11": "B159 2.36, Ge27 2.49, Ge23 2.49, Ge12 2.54", "Ge12": "C160 2.19, B159 2.40, Ge28 2.46, Ge24 2.47, Ge11 2.54", "B159": "C168 1.58, C164 1.59, C160 1.91, Ge11 2.36, Ge12 2.40", "C160": "H161 1.09, H162 1.09, H163 1.09, B159 1.91, Ge12 2.19"}, "loewdin_charges_e": {"Ge11": -0.02, "Ge12": 0.34, "B159": 0.15, "C160": -0.61, "mean of all atoms": 0.03}, "gap_eV": {"r²SCAN+rVV10": 1.73, "HSE06-D3(BJ)": 2.12}, "dipole_e_Å": 0.39}, {"state": "the path's end", "is": "a minimum", "energy_eV": -1.39, "lengths_Å": {"B159–Ge11": 2.07, "C160–Ge12": 1.97, "B159–C160": 4.07}, "bonded_neighbours_Å": {"Ge11": "B159 2.07, Ge23 2.45, Ge27 2.47, Ge12 2.51", "Ge12": "C160 1.97, Ge28 2.45, Ge24 2.45, Ge11 2.51", "B159": "C164 1.56, C168 1.56, Ge11 2.07", "C160": "H161 1.09, H162 1.09, H163 1.09, Ge12 1.97"}, "loewdin_charges_e": {"Ge11": 0.07, "Ge12": 0.29, "B159": 0.23, "C160": -0.68, "mean of all atoms": 0.03}, "gap_eV": {"r²SCAN+rVV10": 1.77, "HSE06-D3(BJ)": 2.16}, "dipole_e_Å": 0.49}]}, "structures": {"about": "Positions in Å of the reacting groups and the atoms that hold them, with the vacuum along +z. The slab is periodic in its plane, so two bonded atoms may be printed a cell apart. The minima and saddles are r²SCAN+rVV10's.", "the path's start": "Ge11 8.51 8.00 15.75; Ge12 10.91 8.00 14.98; Ge23 8.12 6.10 14.13; Ge24 11.90 5.96 14.07; Ge27 8.12 9.90 14.13; Ge28 11.90 10.04 14.06; B159 10.96 8.09 18.32; C160 12.41 8.20 17.72; H161 12.67 9.15 17.25; H162 13.07 8.12 18.60; H163 12.74 7.37 17.08; C164 10.39 6.67 18.68; H165 10.84 6.39 19.65; H166 9.31 6.64 18.82; H167 10.69 5.88 17.99; C168 10.22 9.40 18.77; H169 9.17 9.27 19.01; H170 10.73 9.75 19.68; H171 10.33 10.22 18.05", "the saddle": "Ge11 8.51 8.01 15.62; Ge12 11.01 8.01 15.17; Ge23 8.15 6.05 14.12; Ge24 11.87 5.97 14.08; Ge27 8.14 9.95 14.11; Ge28 11.86 10.03 14.05; B159 10.09 8.00 17.38; C160 11.97 8.19 17.13; H161 12.29 9.23 17.13; H162 11.91 7.85 18.17; H163 12.76 7.55 16.72; C164 9.84 6.58 18.04; H165 10.38 6.51 18.99; H166 8.78 6.44 18.27; H167 10.16 5.73 17.44; C168 9.74 9.35 18.14; H169 8.69 9.35 18.44; H170 10.34 9.44 19.05; H171 9.91 10.26 17.56", "the path's end": "Ge11 8.73 7.98 15.40; Ge12 11.25 8.01 15.36; Ge23 8.12 6.02 14.07; Ge24 11.87 6.02 14.07; Ge27 8.13 9.98 14.08; Ge28 11.88 9.99 14.07; B159 7.94 8.11 17.31; C160 12.01 7.99 17.18; H161 11.72 8.89 17.72; H162 11.65 7.11 17.72; H163 13.09 7.95 17.11; C164 6.84 7.09 17.73; H165 6.25 7.40 18.60; H166 6.17 6.78 16.92; H167 7.37 6.17 18.01; C168 8.47 9.20 18.28; H169 7.65 9.90 18.50; H170 8.73 8.76 19.25; H171 9.32 9.79 17.93"}, "run_times": ["relaxations with the learned potential PET-MAD and D3(BJ) (158 atoms): 27 s on 8 vCPUs (Intel Xeon).", "search for the step's paths with the learned potential PET-MAD and D3(BJ) (171 atoms): 4,017 s on 16 vCPUs (AMD EPYC).", "r²SCAN+rVV10 relaxation in our DFT code, with the learned potential PET-MAD choosing the steps, 4 runs (158 to 171 atoms): 108 to 563 s each on 16 vCPUs (AMD EPYC).", "r²SCAN+rVV10 single point in our DFT code, with a search for lower electronic states, 7 runs (158 to 171 atoms): 226 to 316 s each on 16 vCPUs (AMD EPYC).", "r²SCAN+rVV10 relaxation of a molecule in our DFT code, with the learned potential PET-MAD choosing the steps (13 atoms): 23 s on 8 vCPUs (AMD EPYC).", "r²SCAN+rVV10 single point of a molecule in our DFT code, with a search for lower electronic states (13 atoms): 23 s on 8 vCPUs (AMD EPYC).", "r²SCAN+rVV10 search for saddles and their ends in our DFT code, with the learned potential PET-MAD choosing the steps (171 atoms): 1,321 s on 16 vCPUs (AMD EPYC).", "rev-vdW-DF2 single point of a molecule in our DFT code, with a search for lower electronic states (13 atoms): 14 s on 8 vCPUs (AMD EPYC).", "RPBE single point of a molecule in our DFT code, with a search for lower electronic states (13 atoms): 8 s on 8 vCPUs (AMD EPYC).", "HSE06-D3(BJ) single point of a molecule in our DFT code, with a search for lower electronic states (13 atoms): 18 s on 8 vCPUs (AMD EPYC).", "rev-vdW-DF2 single point in our DFT code, with a search for lower electronic states (158 atoms): 143 s on 16 vCPUs (AMD EPYC).", "RPBE single point in our DFT code, with a search for lower electronic states (158 atoms): 138 s on 16 vCPUs (AMD EPYC).", "HSE06-D3(BJ) single point in our DFT code, with a search for lower electronic states (158 atoms): 40 s on one H200.", "rev-vdW-DF2 single points on 3 structures in our DFT code, with a search for lower electronic states (171 atoms): 506 s on 16 vCPUs (AMD EPYC).", "RPBE single points on 3 structures in our DFT code, with a search for lower electronic states (171 atoms): 424 s on 16 vCPUs (AMD EPYC).", "HSE06-D3(BJ) single points on 3 structures in our DFT code, with a search for lower electronic states (171 atoms): 138 s on one H200.", "r²SCAN+rVV10 force constants by finite differences in our DFT code, 4 runs (158 to 171 atoms): 803 to 3,369 s each on 16 vCPUs (AMD EPYC).", "r²SCAN+rVV10 force constants by finite differences in our DFT code (13 atoms): 212 s on 8 vCPUs (AMD EPYC).", "single points of a molecule or a capped cluster in HSE06-D3(BJ), ωB97M-V, r²SCAN+rVV10, in a triple-zeta basis, in our DFT code, 2 runs (13 to 21 atoms): 6 to 26 s each on 8 vCPUs (AMD EPYC, Intel Xeon).", "single points of a molecule or a capped cluster in HSE06-D3(BJ), ωB97M-V, r²SCAN+rVV10, in a triple-zeta basis, in our DFT code, 3 runs (34 atoms): 44 to 51 s each on 16 vCPUs (AMD EPYC, Intel Xeon)."]}